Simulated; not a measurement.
{"formula": "Sc2TiNbN4", "space_group": "P2/m", "property": "optical response and colour of a metal", "method": {"name": "r²SCAN", "program": "dft", "known_error": "In our tests on 21 metals, its reflectance near 633 nm missed the measured one by 4 percentage points in the median, but by 19 to 28 in copper, TiN and AuAl₂, and in an earlier test by 38 in VN."}, "notes": ["The spectrum is that of independent particles, without local fields or spin–orbit coupling. The free electrons' damping isn't calculated, but taken as 0.1 eV. The transitions between bands are smeared by 0.1 eV, and their lifetimes, which would smooth peaks and dips, are left out.", "A reflectance is a flat surface's at normal incidence, and the colour is that of its mirror reflection in daylight. They and ε are means over polarisations. The film is free-standing and has that mean ε, and the sunlight is AM1.5G. The sphere is far smaller than the wavelength, and a value for a range is a mean over photon energy. The dip is the lowest clear local minimum from 390 to 750 nm, and its place is only rough.", "The lowest plasmon is taken as the first energy at which ε₁ rises through zero with an ε₂ under 2, or under 5 if that zero is sharp. The strongest peak of energy loss can lie far higher. Over 8 eV ε₁ often grazes zero, so the plasmon can be many eV wide, and another zero could have counted. Its energy hasn't been tested against measurement."], "structure": {"cell": {"a": 5.366, "b": 3.094, "c": 5.415, "beta": 109.19}, "sites": [["Sc", "1a", 0, 0, 0], ["Sc", "1e", 0.5, 0.5, 0], ["Ti", "1f", 0, 0.5, 0.5], ["Nb", "1g", 0.5, 0, 0.5], ["N", "2m", 0.243, 0, 0.7396], ["N", "2n", 0.2479, 0.5, 0.2559]], "relaxed_in": "r²SCAN", "starting_structure": "a calculated one from the Alexandria database"}, "values": {"unscreened_plasma_energy_of_free_electrons_eV": 5.67, "least_unscreened_plasma_energy_over_polarisations_eV": 4.86, "polarisation_of_plasmon_and_onset": "in the direction in which the crystal conducts best", "lowest_plasmon_eV": 13.9, "interband_onset_eV": null, "reflectance_percent": {"450 nm": 20, "550 nm": 52, "633 nm": 71, "650 nm": 73}, "permittivity_at_633_nm": {"ε1": -6.7, "ε2": 5.3}, "dip_in_reflectance": {"wavelength_nm": 400, "reflectance_percent": 16}, "interband_ε2": {"0.5 eV": 40, "0.75 eV": 14, "1 eV": 5.0, "1.25 eV": 9.5, "1.5 eV": 15, "2 eV": 4.6, "3 eV": 3.0, "5 eV": 6.0}, "plasmonic_quality_−ε1/ε2_at_633_nm": 1.3, "colour_CIELAB": {"L*": 78, "a*": 7, "b*": 41, "C*": 41}, "sunlight_absorbed_by_an_opaque_piece_percent": 36, "daylight_through_a_10_nm_film_percent": 63, "width_of_hyperbolic_range_eV": 0.18, "absorption_of_a_small_sphere_in_water_um2_per_um3": {"400 to 700 nm": 39, "700 to 1350 nm": 5.0}, "mean_interband_ε2_from_800_to_2500_nm": 14}, "ground_state": {"method": "r²SCAN", "program": "dft", "energy_above_hull_meV_per_atom": 72, "magnetic_order": "none"}, "notes_on_the_results": {"notes": ["The free electrons' plasma energy is 5.67 eV (6.1 along b, 6.0 at 7° from a and 4.9 nearly perpendicular to the ab plane). The plasmon is given for light polarised in the direction in which the crystal conducts best. That polarisation's ε₁ first rises through zero at 2.56 eV, but with an ε₂ of 2.5 that is too damped to count as a plasmon. With such a loss a zero counts only if its width is under a fifth of its energy, and this one's width is 0.73 eV. The lowest zero that is sharp, or has little loss, is the plasmon at 13.90 eV.", "Up to 8 eV, the mean ε₂ of the transitions between bands has local peaks of 17 at 1.4 eV and 9.3 at 6.4 eV. For light polarised in the direction in which the crystal conducts best, the ε₂ of the transitions between bands is already over 1 at 0.3 eV, the lowest energy that is looked at, so no onset is given. A clear window, in which it stays under 1 just above the plasmon, is looked for only where the plasmon lies under 5 eV.", "At 633 nm, by axis, ε is −7.2 + 7.3i at 18° from c, −6.8 + 2.8i along b and −6.2 + 5.9i at 37° from a. Depending on the polarisation, the reflectance runs from 60 to 77%, a contrast of 17 points.", "Between 0.5 and 5 eV, a small sphere of it in water absorbs with its most prominent peak at 2.20 eV, where its cross-section for each volume is 75 μm² per μm³ and ε is −3.4 + 2.4i for the polarisation that absorbs most. The sphere's plasmon needs ε₁ near −3.5 and a small ε₂.", "From 1.08 eV to 1.26 eV the crystal is hyperbolic: ε₁ is negative for one polarisation and positive for another, and in both larger in size than ε₂. The loss matters least at 1.16 eV, where ε is −28 + 6.5i along b and 14 + 5.9i nearly perpendicular to the ab plane. Its lower end is set by the positive ε₁, and just beyond it ε is 2.9 + 3.4i nearly perpendicular to the ab plane. Its upper end is set by the positive ε₁, and just beyond it ε is 23 + 23i nearly perpendicular to the ab plane."]}, "run_times": {"this_property": ["r²SCAN single point with independent-particle optics (8 atoms, 686 k-points, 85 bands, k·p interpolation between the k-points): 88 s on 4 vCPUs (AMD EPYC)."]}}